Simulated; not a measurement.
{"formula": "AgVO3·H2O", "space_group": "Pnma", "property": "orbital make-up of the electronic states", "method": {"name": "r²SCAN+rVV10, with Löwdin's projections of the states", "program": "our DFT code", "known_error": "In our tests on 61 crystals, our DFT code and VASP agreed within 0.05 eV on a centre and 1 point on a share nine times in ten, but another choice of orbitals often changes a share by 10 to 60% of itself, and typically moves a centre by 0.1 eV, or by 0.3 for an early metal's d and 0.7 for a metal's p."}, "notes": ["Our DFT code projects the states on free atoms' orbitals, made orthogonal by Löwdin's method, and our own script averages over energy, so counts and shares are approximate.", "A shell's centre is the mean energy of the middle 80% of its filled states, over all its element's atoms, and its marks are the means around their 10% and 90% points. Its count includes its share of the bonds, so a formally empty shell has one too.", "What a shell has below the lowest energy that is counted, as in the 2s bands of N, O and F, is left out, so its count can be short.", "Energies are from the valence-band top, and states are counted down to −12 eV. A shell may have gaps between its marks, so its centre is a mean and needn't be a level. Weight in a distant band can pull a mark far out, and the centre too.", "The shares of the highest filled and the lowest empty state are means over any states that are degenerate with them. Those within 0.3 eV can differ, since a flatter band nearby can outweigh that state.", "The rest of the states lies in shells that aren't named, such as most elements' outer s, or in no orbital, as between the atoms. Most metals' empty p shells aren't projected on, so their neighbours' counts and shares take in part of that weight.", "The remaining notes are on the crystal's structure and ground state.", "r²SCAN+rVV10 puts Cu's and Ag's filled d levels too high, so such a compound's gap is typically 0.8 to 1.5 eV too narrow, and can close."], "caution": "The crystal's structure or ground state is in some doubt; see the notes after the results.", "values": {"filled_shells": {"Ag 4d": {"electrons_per_atom": 9.8, "centre_eV": -1.51, "lower_mark_eV": -3.6, "upper_mark_eV": -0.4}, "V 3d": {"electrons_per_atom": 2.9, "centre_eV": -4.05, "lower_mark_eV": -5.6, "upper_mark_eV": -1.7}, "O 2p": {"electrons_per_atom": 4.8, "centre_eV": -3.49, "lower_mark_eV": -6.2, "upper_mark_eV": -1.3}, "H 1s": {"electrons_per_atom": 0.3, "centre_eV": -7.23, "lower_mark_eV": -7.9, "upper_mark_eV": -5.1}}, "shares_within_0.3_eV_of_the_valence_band_top_percent": {"Ag 4d": 55, "O 2p": 36, "V 3d": 4, "the rest": 5}, "shares_within_0.3_eV_of_the_conduction_band_bottom_percent": {"V 3d": 76, "O 2p": 18, "Ag 4d": 1, "the rest": 4}, "shares_of_the_highest_filled_state_percent": {"O 2p": 46, "Ag 4d": 45, "V 3d": 2, "the rest": 7}, "shares_of_the_lowest_empty_state_percent": {"V 3d": 80, "O 2p": 16, "Ag 4d": 1, "the rest": 3}}, "structure": {"cell": {"a": 6.565, "b": 3.69, "c": 15.382}, "sites": [["Ag", "4c", 0.0861, 0.25, 0.0941], ["V", "4c", 0.3804, 0.25, 0.9387], ["O", "4c", 0.0842, 0.25, 0.4685], ["O", "4c", 0.1243, 0.25, 0.9453], ["O", "4c", 0.1995, 0.25, 0.2282], ["O", "4c", 0.4513, 0.25, 0.8372], ["H", "8d", 0.1427, 0.0449, 0.2608]], "relaxed_in": "r²SCAN+rVV10", "starting_structure": "a measured one from the Crystallography Open Database"}, "ground_state": {"method": "r²SCAN+rVV10", "program": "our DFT code", "energy_above_hull_meV_per_atom": 57, "magnetic_order": "none"}, "notes_on_the_results": {"notes": ["The remaining notes are on the crystal's structure and ground state.", "The crystal's relaxation moved far from the starting structure.", "Its volume ends 9% smaller and its cell's a ends 8% shorter than in the measured structure from which it began. The calculation leaves out thermal and zero-point expansion."]}, "run_times": {"this_property": ["Our DFT code, r²SCAN+rVV10 single point with density of states (32 atoms, 84 k-points, 540-point k-mesh for the density of states): 46 s on 16 vCPUs (AMD EPYC)."]}}